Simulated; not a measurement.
{"formula": "Ca3AgAu2", "space_group": "Cmmm", "property": "orbital make-up of the electronic states", "method": {"name": "r²SCAN, with Löwdin's projections of the states", "program": "our DFT code", "known_error": "In our tests on 61 crystals, our DFT code and VASP agreed within 0.05 eV on a centre and 1 point on a share nine times in ten, but another choice of orbitals often changes a share by 10 to 60% of itself, and typically moves a centre by 0.1 eV, or by 0.3 for an early metal's d and 0.7 for a metal's p."}, "notes": ["Our DFT code projects the states on free atoms' orbitals, made orthogonal by Löwdin's method, and our own script averages over energy, so counts and shares are approximate.", "A shell's centre is the mean energy of the middle 80% of its filled states, over all its element's atoms, and its marks are the means around their 10% and 90% points. Its count includes its share of the bonds, so a formally empty shell has one too.", "Energies are from the Fermi level, and states are counted down to −12 eV. A shell may have gaps between its marks, so its centre is a mean and needn't be a level. Weight in a distant band can pull a mark far out, and the centre too.", "Densities of states are of both spins, and are converged to about 5%, except beside narrow peaks and in dips. Those at the Fermi level are averaged over about 0.1 eV, so beside a steep edge they take in its tail.", "The empty d shell of Ca is projected on for the shares, and not for the counts.", "The d shell of Ca is wide enough to take in part of the neighbours' states, so its weight at the Fermi level can be too high.", "These states are calculated without spin–orbit coupling, which would split Au 5d."], "caution": "Some of these results are doubtful; see the notes after them.", "structure": {"cell": {"a": 5.136, "b": 15.45, "c": 3.622}, "sites": [["Ca", "2a", 0, 0, 0], ["Ca", "4i", 0, 0.3286, 0], ["Ag", "2c", 0.5, 0, 0.5], ["Au", "4j", 0, 0.1612, 0.5]], "relaxed_in": "r²SCAN", "starting_structure": "a calculated one from the Alexandria database"}, "values": {"filled_shells": {"Ag 4d": {"electrons_per_atom": 9.9, "centre_eV": -5.1, "lower_mark_eV": -5.4, "upper_mark_eV": -4.5}, "Au 5d": {"electrons_per_atom": 9.9, "centre_eV": -4.72, "lower_mark_eV": -5.2, "upper_mark_eV": -4.2}}, "states_at_the_fermi_level_per_eV_per_atom": 0.72, "mean_states_per_eV_per_atom_in_ranges_from_the_fermi_level": {"−1.5 to 0 eV": 0.32, "−0.3 to 0 eV": 0.66, "0 to 0.3 eV": 0.69, "0 to 1.5 eV": 0.56}, "shares_at_the_fermi_level_percent": {"Ca 3d": 52, "Au 5d": 2, "Ag 4d": 1, "the rest": 45}, "states_at_the_fermi_level_per_eV_per_atom_of_its_element": {"Ca 3d": 0.75, "Ag 4d": 0.032, "Au 5d": 0.049}}, "ground_state": {"method": "r²SCAN", "program": "our DFT code", "energy_above_hull_meV_per_atom": 34, "magnetic_order": "none"}, "notes_on_the_results": {"notes": ["Within 1.5 eV of the Fermi level the density of states, per eV and atom and averaged over about 0.1 eV, is highest (0.74) at −0.05 eV. Within 1.5 eV of the Fermi level it is lowest (0.16) at −1.40 eV.", "The rest of the states lies in shells that aren't named, such as most elements' outer s, or in no orbital, as between the atoms. At the Fermi level it is so large that the named shells are a poor description. Most metals' empty p shells aren't projected on, so their neighbours' counts and shares take in part of that weight."]}, "run_times": {"this_property": ["Our DFT code, r²SCAN single point with density of states, 2 runs (6 atoms, 490 k-points, 3,528-point k-mesh for the density of states): 21 to 23 s each on 16 vCPUs (AMD EPYC).", "Of these, the runs added for the analysis of the shells (methods run: r²SCAN) used 6.1 vCPU-minutes.", "Of these, the runs added for the analysis of the Fermi level (methods run: r²SCAN) used 5.6 vCPU-minutes.", "A calculation may also rest on runs that weren't added for it."]}}